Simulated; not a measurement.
{"formula": "Sr2AgGe3", "space_group": "Fmmm", "property": "vacancy", "of": {"defect": "Ag vacancy", "charge": 0}, "method": {"name": "r²SCAN supercell, relaxed in a fixed cell", "program": "dft", "known_error": "In 25 pure metals the vacancy's energy was 0.3 eV from the measured one on average and up to 1.1 eV off; no alloy or metallic compound was checked, and of magnetic compounds only two oxides, whose O vacancies were 0.3 and 0.9 eV too high."}, "notes": ["It is in a supercell of 48 atoms that repeats every 9.3 Å.", "In the compound the chemical potential of Ag is at most its element's, and wherever it is lower, the vacancy costs less by as much."], "structure": {"cell": {"a": 8.702, "b": 9.263, "c": 15.034}, "sites": [["Sr", "8f", 0.25, 0.25, 0.25], ["Sr", "8h", 0, 0.246, 0], ["Ag", "8i", 0, 0, 0.3337], ["Ge", "8i", 0, 0, 0.164], ["Ge", "16n", 0.2471, 0, 0.0819]], "relaxed_in": "r²SCAN", "starting_structure": "a calculated one, made by putting other elements into a structure from the Materials Project or the Crystallography Open Database and relaxing it with the learned potential PET-OMat"}, "values": {"formation_energy_with_its_atom_put_in_its_element_eV": 0.5, "the_same_with_no_atom_moved_eV": 0.61, "element_as": "fcc Ag (space group Fm-3m)", "change_of_net_moment_muB": 0.0}, "ground_state": {"method": "r²SCAN", "program": "dft", "energy_above_hull_meV_per_atom": 0, "magnetic_order": "none"}, "notes_on_the_results": {"notes": ["Relaxing moves the nearest atoms: 3 Ge by 0.06 Å inwards.", "A learned potential (PET-OMat) gave DFT its first guess, and found no other low minimum by pushing the atoms around this vacancy."]}, "run_times": {"this_property": ["The learned potential PET-OMat, relaxations of a supercell with a vacancy (47 atoms, 1 defect position): 30 s on 16 vCPUs (AMD EPYC).", "r²SCAN relaxation in a fixed cell, 2 runs (3×3×3 k-mesh): 56 s (48 atoms, 4 steps) and 70 s (47 atoms, 5 steps) on 16 vCPUs (AMD EPYC).", "r²SCAN single point, 5 runs: from 17 s (12 atoms, 576 k-points) to 1.7 min (47 atoms, 144 k-points) on 16 vCPUs (AMD EPYC), summing to 4.9 min.", "r²SCAN single point (12 atoms, 108 k-points): 15 s on 4 vCPUs (AMD EPYC).", "Together these used 2.0 vCPU-hours.", "Its runs, timed or not, include those on the perfect crystal, but not any shared ones behind its element's energy."]}}